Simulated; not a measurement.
{"material": "amorphous As₂₃Te₇₇", "nominal_atomic_percent": {"As": 23.0, "Te": 77.0}, "how_its_cells_were_made": "A learned potential (a NEP) cooled 6 melts of about 100 atoms (starting temperature 1200 K) at 0.7 to 2.1 K/ps, under 0.3 GPa, and another, PET-MAD, annealed them. VASP, in r²SCAN+rVV10 without spin, then relaxed each glass's atoms and volume at 0 K. The melts were cooled under a load, which was chosen to bring six trial glasses near their measured densities. So fast a quench leaves more disorder than a real glass has, and the composition may really crystallise or unmix.", "cell": "Number 6 of 6. One cell's values scatter about the glass's.", "atoms_in_the_cell": {"As": 24, "Te": 79}, "structure": {"method": "A learned potential's quench, last relaxed in r²SCAN+rVV10 by our DFT code.", "cubic_cell_side_angstrom": 15.283, "positions_angstrom": {"As": [[7.65, 3.82, 6.95], [10.71, 1.29, 13.85], [2.44, 13.96, 4.03], [1.83, 0.68, 0.84], [9.28, 4.9, 10.69], [14.9, 7.6, 1.59], [6.1, 14.53, 3.82], [3.36, 6.82, 13.94], [13.35, 13.96, 0.09], [3.42, 6.16, 1.07], [6.65, 5.94, 7.88], [2.13, 4.72, 13.37], [1.21, 7.61, 7.33], [13.32, 0.1, 6.95], [8.05, 4.33, 4.55], [6.37, 7.58, 13.65], [11.52, 12.39, 11.3], [8.72, 4.9, 13.11], [14.89, 9.48, 7.78], [13.96, 2.48, 9.06], [0.18, 3.89, 7.69], [0.29, 0.54, 9.06], [11.43, 3.65, 3.17], [4.35, 13.56, 2.41]], "Te": [[10.63, 13.82, 14.91], [9.94, 11.57, 13.27], [11.51, 2.04, 6.57], [8.16, 13.93, 2.27], [14.02, 9.99, 0.91], [11.67, 7.44, 7.82], [14.12, 14.82, 4.53], [2.4, 13.17, 10.53], [10.5, 5.19, 5.13], [4.51, 5.83, 4.57], [1.57, 8.71, 14.25], [3.82, 8.88, 5.75], [11.85, 10.03, 10.06], [1.8, 12.85, 13.66], [13.87, 12.22, 12.5], [13.0, 9.12, 6.02], [6.53, 4.89, 10.31], [8.89, 10.73, 8.77], [5.41, 4.54, 0.73], [5.51, 0.27, 9.74], [1.5, 1.25, 11.44], [14.06, 2.53, 14.53], [11.0, 0.92, 11.28], [11.98, 13.32, 7.8], [3.56, 14.44, 6.44], [4.21, 10.77, 3.7], [9.7, 4.36, 1.34], [14.0, 15.07, 13.05], [11.23, 4.21, 13.84], [4.23, 11.28, 9.1], [12.92, 6.83, 3.17], [14.73, 6.21, 8.72], [1.39, 4.39, 0.61], [14.26, 3.52, 5.39], [12.62, 12.6, 3.68], [4.82, 14.75, 12.34], [6.96, 11.16, 0.77], [14.06, 8.98, 11.45], [4.41, 3.38, 13.33], [4.42, 0.29, 0.69], [10.9, 10.25, 1.97], [1.38, 4.68, 4.31], [7.72, 13.65, 9.84], [0.67, 7.31, 4.74], [3.65, 2.72, 10.4], [6.03, 12.47, 5.49], [14.32, 6.39, 14.6], [15.19, 12.29, 9.51], [10.36, 1.36, 4.1], [8.26, 1.42, 1.47], [7.85, 14.53, 6.96], [14.66, 3.42, 11.41], [8.73, 2.31, 10.47], [7.02, 13.14, 12.72], [10.75, 7.35, 1.57], [1.82, 1.16, 3.42], [9.17, 8.42, 7.09], [12.59, 8.44, 13.76], [8.99, 7.42, 13.85], [6.17, 9.72, 12.09], [14.8, 10.86, 3.57], [1.03, 13.46, 1.08], [5.57, 2.32, 6.43], [2.13, 1.44, 7.39], [3.52, 10.76, 14.46], [4.0, 5.61, 7.81], [5.92, 9.5, 7.46], [13.29, 0.99, 1.43], [0.77, 11.61, 6.88], [2.46, 9.32, 10.08], [8.08, 1.43, 13.97], [5.73, 8.62, 0.7], [8.85, 9.2, 11.19], [12.18, 5.01, 11.21], [10.04, 13.1, 5.89], [8.4, 10.6, 3.06], [5.24, 3.21, 3.7], [4.14, 7.18, 10.27], [7.14, 6.79, 4.36]]}}, "density": {"method": "The volume that VASP's r²SCAN+rVV10 gave after the learned potential's quench.", "known_error": "It was about 4% under the measured density in 32 chalcogenide glasses and films.", "g_per_cm3": 5.53}, "thermal_conductivity": {"method": "Calculated by the harmonic theory of Allen and Feldman, in r²SCAN+rVV10 without spin, by our plane-wave PAW DFT code. That relaxed the cell's atoms again at its volume, to 0.003 eV/Å, and found its force constants by perturbation theory, at 300 eV and Γ. They were interpolated to 4×4×4 wavevectors. The long-ranged forces of the Born charges are left out in this cell, where the filled and empty levels at that k-point, which may be a defect's, lie within 0.5 eV, and the levels there are smeared by 0.05 eV. A mode's diffusivity sums its couplings to the others by the heat flux, and we gave that sum's delta function a Gaussian's standard deviation of 0.26 meV, which is four spacings of the lower half of the modes. The modes have Bose–Einstein statistics, and the structure is frozen at every temperature. Anharmonicity, the long free paths of sound waves, any electrons' heat and a film's interfaces are left out.", "known_error": "It usually reads low, and it failed its check on changes. For about 35 chalcogenide glasses and films at room temperature, it gave a median of about 0.75 of the measured value, and 0.6 to 1.15 for eight in ten. Most bulk selenides read about 0.7, as did Ge₂Sb₂Te₅, the best-measured film, while one laboratory's films and two Te-rich glasses mostly read high. It followed the changes among bulk Ge–Ga–Se glasses, but among like tellurides it did worse than assuming none. Other temperatures are unchecked, and many such glasses soften or crystallise below 600 K.", "cautions": ["Some of these results are doubtful; see the notes after them."], "at_300_k_w_per_m_k": 0.148, "along_x_y_and_z_at_300_k_w_per_m_k": [0.167, 0.14, 0.137], "by_temperature_w_per_m_k": {"100 K": 0.141, "150 K": 0.145, "200 K": 0.147, "250 K": 0.147, "300 K": 0.148, "400 K": 0.148, "500 K": 0.148, "600 K": 0.149}, "notes_on_the_results": {"cautions": ["In this cell, some interpolated modes away from Γ are imaginary, and are left out."]}}, "notes_on_the_results": {"remarks": ["1 of the 6 melts showed Bragg peaks at first, and ended amorphous only when cooled again, faster."]}, "run_times": ["r²SCAN+rVV10 relaxation, perturbation theory and Allen–Feldman sums in our DFT code (103 atoms): 3,358 s on 16 vCPUs (AMD EPYC)."]}